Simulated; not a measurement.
{"formula": "VRh3Al2", "space_group": "P4/mmm", "property": "electric field gradients and quadrupole couplings", "method": {"name": "r²SCAN", "program": "dft", "known_error": "In our tests on 74 crystals, none a known magnet or with a U, 83 quadrupole couplings lay typically 10% from the measured ones, but small ones can be far off, and in four salts with nearly degenerate d orbitals Fe's Mössbauer splittings were mostly 1.6 to 3 times too large."}, "notes": ["The gradients are for atoms at rest. Vzz is the tensor's principal value of largest size. A coupling is the size of eQVzz/h, for the isotope's tabulated quadrupole moment Q (Stone, IAEA, INDC(NDS)-0833, 2021). A site's number counts its element's sites in the structure's order.", "The gradients are those of the magnetic state, whose order, uneven filling of the orbitals or slight distortion can give a site a gradient or an asymmetry that the structure's symmetry forbids. Where it makes a site's atoms differ, the largest is given. An NQR line leaves out the hyperfine field of that order, which would split it.", "The remaining notes are on the crystal's structure and ground state.", "r²SCAN can give a metal moments that are too large, or that the real one lacks, and can choose the wrong order."], "caution": "Some of these results are doubtful; see the notes after them.", "structure": {"cell": {"a": 2.882, "c": 9.668}, "sites": [["V", "1a", 0, 0, 0], ["Rh", "1d", 0.5, 0.5, 0.5], ["Rh", "2h", 0.5, 0.5, 0.1793], ["Al", "2g", 0, 0, 0.3386]], "relaxed_in": "r²SCAN", "starting_structure": "a calculated one from the Alexandria database"}, "values": {"sites": {"V": {"Vzz_1e21_V_per_m2": 1.01, "asymmetry": 0.01, "isotope": "51V", "quadrupole_coupling_size_MHz": 1.27, "highest_NQR_line_MHz": 0.272}, "Rh1": {"Vzz_1e21_V_per_m2": 4.09, "asymmetry": 0.02}, "Rh2": {"Vzz_1e21_V_per_m2": 1.88, "asymmetry": 0.14}, "Al": {"Vzz_1e21_V_per_m2": -0.27, "asymmetry": 0.06, "Vzz_axis": "along c", "isotope": "27Al", "quadrupole_coupling_size_MHz": 0.967, "highest_NQR_line_MHz": 0.29}}}, "ground_state": {"method": "r²SCAN", "program": "dft", "energy_above_hull_meV_per_atom": 24, "magnetic_order": "antiferromagnetic"}, "notes_on_the_results": {"notes": ["Among the atoms of Al, Vzz lies along 2 different directions.", "By Löwdin's projections, Al's p orbital along the axis of Vzz holds 0.79 electrons, and the two across it 0.73 each on average. These counts move charge from anions to cations, so they compare only between sites with like neighbours, and to about 0.03 electron. In our tests an imbalance of under 0.2 electron followed the gradient poorly.", "At V, Rh1 and Rh2, a coarser mesh of k-points may change the gradient by up to a quarter, or by 0.04 × 10²¹ V/m² where it is small.", "The remaining notes are on the crystal's structure and ground state.", "In its magnetic order, a distortion shifts atoms by up to 0.04 Å, which is averaged out in the structure that is given."]}, "run_times": {"this_property": ["r²SCAN single point with electric field gradients, 2 runs (24 atoms, spin-polarised): 48 s (280 k-points) and 98 s (600 k-points) on 16 vCPUs (Intel Xeon).", "r²SCAN single point (24 atoms, 288 k-points, spin-polarised): 87 s on 16 vCPUs (Intel Xeon).", "Together these used 62 vCPU-minutes."]}}